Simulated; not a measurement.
{"formula": "Ca2HfSnO6", "space_group": "P2_1/c", "property": "Seebeck coefficient against doping and temperature", "of": {"carriers": "electrons"}, "method": {"name": "Boltzmann equation at a constant relaxation time, on r²SCAN's bands with spin–orbit coupling", "program": "The DFT code and BoltzTraP2 26.3.1", "known_error": "In our only tests with gaps over 1 eV in r²SCAN, on three oxides and TiCoSb, whose gaps reach 2.2 eV, it fell short of all 14 measured coefficients, typically by a third."}, "notes": ["BoltzTraP2 interpolated the bands from 257 k-points that symmetry leaves distinct, and misses further points near the edges by about 3 meV.", "Each mass is that of one parabolic band with as many electrons and the same conductivity or Seebeck coefficient.", "The values without an axis are for grains of all orientations side by side. In so low a symmetry the axes are the conductivity's principal ones, which are found anew at each doping and temperature.", "While one sign of carrier conducts, the coefficient depends on how the relaxation time changes with energy, and not on its length. The second set of values has scattering in proportion to the density of states, which in doped crystals missed measurements by more, nearly always falling short, and sometimes had the wrong sign.", "Doping only moves the Fermi level in the static crystal's bands, which is crude at 10²¹ per cm³. Phonon drag and polarons are left out, and whether the crystal can be so doped or so heated isn't calculated.", "The remaining notes are on the crystal's structure and ground state.", "The gap in r²SCAN is typically 20 to 30% too narrow, by our tests."], "values": {"net_doping_per_cm3": [1e+18, 1e+19, 1e+20, 1e+21], "seebeck_coefficient_microvolt_per_K": {"300 K": [-490, -299, -145, -50], "600 K": [-619, -422, -238, -94], "900 K": [-687, -489, -296, -129]}, "seebeck_coefficient_with_scattering_by_density_of_states_microvolt_per_K": {"300 K": [-398, -208, -70, -20], "600 K": [-516, -321, -147, -42], "900 K": [-589, -392, -206, -67]}, "seebeck_coefficient_by_axis_microvolt_per_K": {"best conducting": {"300 K": [-488, -297, -144, -51], "600 K": [-619, -422, -238, -96], "900 K": [-688, -490, -297, -130]}, "second": {"300 K": [-488, -297, -143, -48], "600 K": [-616, -419, -234, -91], "900 K": [-683, -485, -293, -127]}, "third": {"300 K": [-496, -305, -149, -50], "600 K": [-624, -427, -241, -94], "900 K": [-690, -492, -299, -130]}}, "conductivity_over_relaxation_time_1e18_per_ohm_m_s": {"300 K": [0.042, 0.42, 4.2, 36], "600 K": [0.04, 0.4, 4.0, 35], "900 K": [0.037, 0.37, 3.7, 32]}, "conductivity_over_relaxation_time_by_axis_1e18_per_ohm_m_s": {"best conducting": {"300 K": [0.047, 0.47, 4.6, 40], "600 K": [0.044, 0.44, 4.3, 38], "900 K": [0.041, 0.41, 4.0, 36]}, "second": {"300 K": [0.044, 0.44, 4.3, 36], "600 K": [0.041, 0.41, 4.0, 34], "900 K": [0.037, 0.37, 3.7, 32]}, "third": {"300 K": [0.035, 0.36, 3.7, 33], "600 K": [0.035, 0.35, 3.5, 32], "900 K": [0.033, 0.33, 3.3, 30]}}, "fermi_level_above_the_conduction_band_bottom_eV": {"300 K": [-0.07, -0.01, 0.08, 0.26], "600 K": [-0.22, -0.1, 0.04, 0.25], "900 K": [-0.39, -0.21, -0.03, 0.22]}, "conductivity_mass_in_electron_masses": {"300 K": [0.67, 0.67, 0.67, 0.78], "600 K": [0.7, 0.7, 0.71, 0.81], "900 K": [0.76, 0.76, 0.77, 0.87]}, "seebeck_mass_in_electron_masses": {"300 K": [0.98, 1.0, 1.3, 1.7], "600 K": [1.3, 1.3, 1.4, 1.7], "900 K": [1.5, 1.5, 1.5, 1.7]}, "highest_power_factor_over_relaxation_time_1e10_W_per_m_K2_s": {"300 K": 11, "600 K": 32, "900 K": 55}, "doping_at_that_power_factor_per_cm3": {"300 K": 3e+20, "600 K": 6e+20, "900 K": 8e+20}, "seebeck_coefficient_at_that_power_factor_microvolt_per_K": {"300 K": -88, "600 K": -122, "900 K": -144}, "with_a_coefficient_of_at_least_100_microvolt_per_K": {"highest_power_factor_over_relaxation_time_1e10_W_per_m_K2_s": {"300 K": 10}, "doping_at_that_power_factor_per_cm3": {"300 K": 3e+20}, "seebeck_coefficient_at_that_power_factor_microvolt_per_K": {"300 K": -101}}, "gap_of_these_bands_eV": 5.08}, "structure": {"cell": {"a": 5.535, "b": 5.707, "c": 9.663, "beta": 124.79}, "sites": [["Ca", "4e", 0.2644, 0.051, 0.751], ["Hf", "2a", 0, 0, 0], ["Sn", "2d", 0.5, 0, 0.5], ["O", "4e", 0.1489, 0.0371, 0.2511], ["O", "4e", 0.2548, 0.7017, 0.0545], ["O", "4e", 0.3551, 0.2023, 0.053]], "relaxed_in": "r²SCAN", "starting_structure": "a calculated one from the Alexandria database"}, "ground_state": {"method": "r²SCAN", "program": "dft", "energy_above_hull_meV_per_atom": 0, "magnetic_order": "none"}, "notes_on_the_results": {"notes": ["The bands have a gap of 5.08 eV, against a gap of 5.10 eV without spin–orbit coupling.", "Within 0.3 eV of their bottom, the conduction bands have minima at Γ (one valley), at Γ (one valley, 0.04 eV higher), at the zone-boundary point k = (0.5, 0.5, −0.5) (one valley, 0.08 eV higher) and at the zone-boundary point k = (0.5, 0.5, −0.5) (one valley, 0.12 eV higher). Here k is in the reciprocal axes of the conventional cell. Valleys with a barrier of under 15 meV between them count as one.", "The highest power factor is sought among the dopings of 10¹⁷ to 10²¹ per cm³ that give the coefficient the carriers' own sign, and leave the Fermi level within 0.5 eV of the gap. At 300 K its coefficient is under 100 μV/K in size, so the carriers' own conduction of heat would leave a poor thermoelectric."]}, "run_times": {"this_property": ["r²SCAN+SOC single point with band energies, 4 runs (20 atoms, 36 k-points): from 53 s (bands at 40 k-points) to 95 s (bands at 104 k-points) on 16 vCPUs (Intel Xeon), summing to 5.0 min.", "BoltzTraP2, band interpolation and Boltzmann transport (20 atoms, 21 bands, 257 irreducible k-points): 7 s on 4 vCPUs (Intel Xeon).", "BoltzTraP2, band interpolation and search for valleys (20 atoms, 21 bands, 257 irreducible k-points): 3 s on 4 vCPUs (Intel Xeon).", "Together these used 81 vCPU-minutes."]}}